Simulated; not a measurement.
{"formula": "Ti3Ir3Al2", "space_group": "R3m", "property": "barrier to an atom's migration", "of": {"atom": "Al", "mechanism": "interstitial", "path": "the easiest"}, "method": {"name": "a search for hops in the learned potential PET-OMat, which gave no path to be calculated in r²SCAN", "program": "UPET 0.3.1 and ASE 3.30", "known_error": "For insulators' own interstitials we have compared only four barriers with measurements, and plain r²SCAN was 0.2 to 0.4 eV too low for F in three fluorites, and 0.06 for Ag in AgBr; none of those tests was on a magnet."}, "notes": ["Within one search, any second potential only recalculates the energies, with no atom moved, and its figures aren't given here.", "The values leave out spin–orbit coupling.", "The remaining notes are on the crystal's structure and ground state.", "r²SCAN can choose the wrong magnetic order, or give one to a crystal that really has none."], "caution": "The crystal's structure or ground state is in some doubt; see the notes after the results.", "structure": {"cell": {"a": 4.342, "c": 21.417}, "sites": [["Ti", "3a", 0, 0, 0], ["Ti", "3a", 0, 0, 0.1258], ["Ti", "3a", 0, 0, 0.5021], ["Ir", "3a", 0, 0, 0.3756], ["Ir", "3a", 0, 0, 0.6262], ["Ir", "3a", 0, 0, 0.8762], ["Al", "3a", 0, 0, 0.2532], ["Al", "3a", 0, 0, 0.7477]], "relaxed_in": "r²SCAN", "starting_structure": "a calculated one from the Alexandria database"}, "values": {"barrier_eV": null}, "ground_state": {"method": "r²SCAN", "program": "dft", "energy_above_hull_meV_per_atom": 19, "magnetic_order": "antiferromagnetic"}, "notes_on_the_results": {"notes": ["No barrier is given, since in the learned potential PET-OMat the atoms round the interstitial rearrange too far for it to be followed from site to site, which can be a sign that the crystal itself is unstable. That rests on structures that the potential relaxed and DFT didn't.", "The remaining notes are on the crystal's structure and ground state.", "Calculated moments can open a gap as narrow as this crystal's in one that is really a metal, as r²SCAN's do in TaSe₂, though a real gap may also be wider."]}, "run_times": {"this_property": ["The learned potential PET-OMat, relaxations and nudged elastic bands for an interstitial's hops, unfinished (65 atoms): 31 s on 16 vCPUs (AMD EPYC)."]}}